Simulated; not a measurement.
{"formula": "Sc8C3S4F", "space_group": "R-3m", "property": "relaxed structure and formation energy", "method": {"name": "r²SCAN", "program": "dft", "known_error": "On compounds other than oxides and halides in our tests, it missed measured formation enthalpies by 0.06 eV per atom and volumes by 1.6% on average. Its competing phases and elements may have used any of our builds. Put on one zero, their energies agreed within 0.13 meV per atom in nine of ten, but about one magnetic run in fifty ended in another state."}, "notes": ["A learned potential took the relaxation's first steps, and DFT finished it. No distortion of lower symmetry was looked for, except any that an order of spins or orbitals brings, so the crystal may be unstable against one.", "The hull is built from a list of measured and predicted phases of these elements, in the same method. Most of those were relaxed by a learned potential and then loosely by DFT, which in a few left the potential's cell as it was.", "In our tests the cohesive energies of 22 transition metals missed by 0.4 eV per atom on average, and a compound carries its elements' errors in proportion.", "The states at the Fermi level are averaged over about 0.1 eV.", "A label such as Sc1 counts that element's sites, in the structure's order.", "Our list of phases has no other structure of this formula, so none was compared."], "values": {"formation_energy_eV_per_atom": -1.766, "energy_above_hull_meV_per_atom": 45, "cohesive_energy_eV_per_atom": 6.0, "band_gap_eV": 0.0, "states_at_fermi_level_per_eV_per_atom": 0.3, "unenhanced_sommerfeld_coefficient_mJ_per_K2_per_mol_of_atoms": 0.7, "density_g_per_cm3": 3.7, "volume_Å3_per_atom": 15.22, "magnetic_order": "none", "dimensions_of_bonding": 3, "is_polar": false, "nearest_neighbours_Å": {"Sc–C": 2.31, "Sc–F": 2.47, "Sc–S": 2.51}, "neighbours": {"Sc1": "3 C at 2.35 Å, 3 S at 2.63 Å and 3 Sc at 3.11 Å [ScC₃S₃ octahedron, angles 83 to 95°]", "Sc2": "2 C at 2.31 Å, 1 F at 2.47 Å, 3 S (1 at 2.51 and 2 at 2.66 Å) and 1 Sc at 3.11 Å [ScC₂FS₃ octahedron, uneven bonds, angles 82 to 97°]", "C": "6 Sc (4 at 2.31 and 2 at 2.35 Å)", "S1": "6 Sc at 2.51 Å", "S2": "6 Sc (2 at 2.63 and 4 at 2.66 Å)", "F": "6 Sc at 2.47 Å"}, "lowest_mixture_of_other_formulas": [{"formula": "Sc3CS2", "space_group": "C2/m", "share_of_atoms": 0.656, "formation_energy_eV_per_atom": -1.777, "structure_is_by_analogy": true}, {"formula": "Sc6C3S2", "space_group": "C2/m", "share_of_atoms": 0.172, "formation_energy_eV_per_atom": -1.3, "structure_is_from": "Alexandria"}, {"formula": "Sc2CF2", "space_group": "P-3m1", "share_of_atoms": 0.156, "formation_energy_eV_per_atom": -2.698, "structure_is_from": "OQMD"}, {"formula": "Sc", "share_of_atoms": 0.016}], "energy_above_that_mixture_meV_per_atom": 45}, "structure": {"cell": {"a": 6.938, "c": 17.52}, "sites": [["Sc", "6c", 0, 0, 0.2364], ["Sc", "18h", 0.156, 0.844, 0.0951], ["C", "9d", 0.5, 0, 0.5], ["S", "3a", 0, 0, 0], ["S", "9e", 0.5, 0, 0], ["F", "3b", 0, 0, 0.5]], "relaxed_in": "r²SCAN", "before_relaxation": {"source": "a calculated one from the Alexandria database", "space_group": "R-3m", "cell": {"a": 6.958, "c": 17.554}, "sites": [["Sc", "6c", 0, 0, 0.2367], ["Sc", "18h", 0.156, 0.844, 0.0949], ["C", "9d", 0.5, 0, 0.5], ["S", "3a", 0, 0, 0], ["S", "9e", 0.5, 0, 0], ["F", "3b", 0, 0, 0.5]]}}, "notes_on_the_results": {"notes": ["Through its 3 C and 3 S, Sc1 shares edges with 12 Sc, and corners with 6 Sc (Sc–C/S–Sc 180°). Through its 2 C, 3 S and 1 F, Sc2 shares edges with 12 Sc, and corners with 6 Sc (Sc–C/F/S–Sc 180°).", "The formation energy is relative to hcp Sc (ferromagnetic in r²SCAN, unlike the real metal; the moments lower that metal by about 40 meV per Sc atom), graphite, orthorhombic S₈ and F₂ molecules.", "No lower state came from starting with parallel spins."]}, "run_times": {"relaxation_and_ground_state": ["The learned potential PET-MAD, first guess at the structure, which DFT may not use (16 atoms): 11 s on 4 vCPUs (AMD EPYC).", "r²SCAN single point, 4 runs (16 atoms): from 10 s (5×5×5 k-mesh, light settings) to 21 s (5×5×5 k-mesh, spin-polarised, light settings) on 4 vCPUs (AMD EPYC), summing to 62 s.", "r²SCAN single point (16 atoms, 1,024 k-points): 19 s on 16 vCPUs (Intel Xeon).", "r²SCAN relaxation (16 atoms, 196 k-points, 5 steps): 10 s on 16 vCPUs (AMD EPYC).", "r²SCAN single point with band energies (16 atoms, 6×6×6 k-mesh, bands at 111 k-points): 12 s on 16 vCPUs (AMD EPYC).", "Together these used 16 vCPU-minutes."]}}